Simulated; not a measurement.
{"formula": "LiAuO2", "space_group": "I4_122", "property": "Mössbauer parameters", "of": {"nucleus": "197Au"}, "method": {"name": "r²SCAN", "program": "dft", "known_error": "Those of linear gold(I) were 11 to 38% too small, and those of square-planar gold(III) up to 1.9 mm/s off, most of all where the measured one is near zero."}, "notes": ["Spin–orbit coupling is left out, which can move the gradients at and beside Au. In our tests it moved some heavy elements' by next to nothing, and Bi's in Bi₂Se₃ by over half.", "The remaining notes are on the crystal's structure and ground state.", "In our tests on compounds of Rh, Ir, Pd, Pt or Au with oxygen or a halogen, the gap in r²SCAN was typically 30 to 50% narrower than HSE06's, which may itself be too wide.", "With spin–orbit coupling a gap in r²SCAN is usually too narrow, so it needn't be nearer the real one than the gap without."], "caution": "The crystal's structure or ground state is in some doubt; see the notes after the results.", "values": {"sites": {"Au": {"isomer_shift_mm_per_s": null, "quadrupole_splitting_mm_per_s": 2.78, "Vzz_1e21_V_per_m2": 25.5, "asymmetry": 0.4, "Vzz_axis": "at right angles to c"}}}, "structure": {"cell": {"a": 4.211, "c": 10.593}, "sites": [["Li", "4a", 0, 0, 0], ["Au", "4b", 0, 0, 0.5], ["O", "8f", 0.7538, 0.25, 0.125]], "relaxed_in": "r²SCAN", "starting_structure": "a calculated one from the Materials Project"}, "ground_state": {"method": "r²SCAN", "program": "dft", "energy_above_hull_meV_per_atom": 17, "magnetic_order": "none"}, "notes_on_the_results": {"notes": ["The parameters are for atoms at rest. Velocities are for the γ ray of 77.3 keV. The splitting has the sign of eQVzz, for the ground level's tabulated quadrupole moment Q of +547 mb (Stone, IAEA, INDC(NDS)-0833, 2021).", "At Au the isomer shift comes out as +1.94 mm/s.", "By Löwdin's projections in the DFT code, Au's d orbitals hold 9.00 electrons, and dxy + dx²−y² − (dxz + dyz)/2 − dz² is −0.65, with z along the axis of Vzz. These counts move charge from anions to cations, so they compare only between sites with like neighbours, and to about 0.03 electron. A positive imbalance makes Vzz more positive, but uneven p orbitals, which aren't counted, often outweigh it.", "The isomer shift is against a source in Pt, from the density at the nucleus by a straight line that is fitted to the measured shifts of 12 sites. It misses those by nearly a fifth of their range, so the shift isn't given as a value.", "The remaining notes are on the crystal's structure and ground state.", "The crystal lies 17 meV per atom above another structure of this formula, one built by analogy with a form of LiAgO₂, in space group P4_2/mmc."]}, "run_times": {"this_property": ["r²SCAN single point with electric field gradients (8 atoms, 400 k-points): 22 s on 4 vCPUs (Intel Xeon).", "r²SCAN single point (8 atoms, 400 k-points): 10 s on 4 vCPUs (Intel Xeon).", "Together these used 2.1 vCPU-minutes."]}}